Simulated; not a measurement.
{"material": "amorphous Hf₀.₆Tb₀.₄O₁.₈ on monolayer WSe₂", "family": "amorphous insulators on monolayer channels", "design": {"channel": "WSe2", "host": "Hf", "guest": "Tb", "share": 0.4, "nitrogen": 0}, "what": "one periodic stack of amorphous Hf₀.₆Tb₀.₄O₁.₈ and monolayer WSe₂, with two interfaces", "formula": "Hf24Tb16W12H8O76Se24", "method": "A stack is periodic, with one perfect trigonal prismatic sheet of 12 formula units between the two faces of a film of the insulator. The film was melted and quenched alone by the learned potential PET-MAD, with every mass set to 25 u, and four hydrogens on each face, which extra anions balance (two H₂O in an oxide). Restraints kept it within 21 Å, the anions apart, and each hydrogen on an anion near its face. That potential, with D3's dispersion, laid the sheet on the film and set the stack's height. Then r²SCAN+rVV10 relaxed its atoms for up to about eight steps at Γ, and r²SCAN at one other k-point lined up the sheet and the film's middle by the potentials at their atoms. The insulator's edges are medians over 6 cells of the glass alone, which PET-MAD quenched and r²SCAN relaxed. They are from PBE0 with 1/ε∞ of exact exchange, in one snapshot of PET-MAD's zero-point and 300 K vibrations. The sheet is cut from the 2H crystal, as r²SCAN+rVV10 relaxes that. Its edges are the free sheet's in HSE06, each moved as spin–orbit coupling moves r²SCAN's. The code is our DFT code, but for the crystal, the spin–orbit shifts and the glass's ε∞, which are VASP's.", "check_against_measurements": {"summary": "This method failed its check, against 20 barriers for holes by photoemission on MoS₂ and WS₂ of one or more layers. A change of insulator was 1.31 eV off (root mean square), where 0.5 was allowed and predicting no change gives 1.28. The values were 1.0 eV off, and the worst, one each of TiO₂ and ZnO, 2.5 eV. Three changes of channel on silica were 0.95 eV off, against 0.57. Six conduction edges by internal photoemission were from 0.4 eV too low to 1.4 eV too high. These figures are from before hydrogen was tethered to the anions in the melt. The channel's gap, which the barrier for electrons subtracts, is unchecked, as are the density, the permittivity and the bonds.", "properties": {}}, "known_limit": "Where our DFT code holds a lanthanide's 4f shell in the core, it uses pslibrary's PAW files with an added f projector. That projector was set by agreement with VASP, so a repeat in VASP isn't wholly independent.", "caveats": ["The barriers rest on the dipoles of the film's faces, which the potential and the assumed amount of hydrogen set, and the standard errors leave that out. The potential feels no long-range field, and nothing keeps a film unpolarised. So a stack's barriers are for the film's middle, between faces whose own can differ by 2 eV. An insulator that is grown on a sheet may meet it quite differently, and its screening of the sheet's gap isn't included.", "A stack has a gap if r²SCAN gives it over 0.3 eV at its one k-point. The others are averaged in, and the mean is unsound if they are the majority.", "The learned potential treated Tb as Y. DFT has Tb with its 4f shell in the core, so the edges leave out any 4f levels.", "By our own rule, a cell is partly crystallised if its cations' strongest Bragg peak is over half a perfect crystal's. Glassy ones have 0.15 to 0.4 of it, and some lie between.", "The hybrid's gaps of these glasses can miss those of real films by about 2 eV either way. Silica's is 9.9 eV against a measured 8.9 (Afanas'ev and Stesmans, 2000).", "The quick quench leaves defects in some films, such as molecules of water, or silicon with under four anions."], "this_stack": {"electron_barrier_ev": 2.114, "hole_barrier_ev": 2.14, "r2scan_gap_at_one_k_point_ev": 2.281}, "mean_of_all_stacks": {"electron_barrier_ev": 2.242, "hole_barrier_ev": 2.011, "percent_with_a_gap": 100.0}, "partly_crystallised": false, "strongest_bragg_peak_of_the_cations": 0.316, "closest_pair_across_without_hydrogen": {"atoms": "Se–O", "angstrom": 2.97}, "hydrogens_on_no_anion": 0, "oxygens_with_two_or_more_hydrogens": 0, "quench_ps": 14.4, "structure_from_learned_potential": {"lattice_angstrom": [[11.424, 0.0, 0.0], [-5.712, 9.894, 0.0], [0.0, 0.0, 24.248]], "sites_fractional": [["W", 0.1555, 0.6451, 0.0629], ["Se", 0.8211, 0.3116, 0.9948], ["Se", 0.8233, 0.3115, 0.1301], ["W", 0.3205, 0.9771, 0.0646], ["Se", 0.9877, 0.6454, 0.9946], ["Se", 0.9876, 0.6454, 0.131], ["W", 0.1554, 0.1461, 0.0639], ["Se", 0.8216, 0.8122, 0.9946], ["Se", 0.8225, 0.8134, 0.1322], ["W", 0.3227, 0.4803, 0.0644], ["Se", 0.9899, 0.1453, 0.9945], ["Se", 0.9885, 0.1458, 0.1321], ["W", 0.4893, 0.8122, 0.0638], ["Se", 0.1572, 0.4792, 0.9948], ["Se", 0.1547, 0.4793, 0.132], ["W", 0.4893, 0.3135, 0.0651], ["Se", 0.1562, 0.9797, 0.9952], ["Se", 0.154, 0.9784, 0.1324], ["W", 0.6556, 0.6462, 0.0639], ["Se", 0.3239, 0.3141, 0.9967], ["Se", 0.3215, 0.3126, 0.1331], ["W", 0.822, 0.9792, 0.0633], ["Se", 0.4892, 0.6455, 0.9953], ["Se", 0.4895, 0.6467, 0.1329], ["W", 0.6548, 0.1435, 0.064], ["Se", 0.3229, 0.8125, 0.9948], ["Se", 0.3211, 0.8105, 0.1324], ["W", 0.8206, 0.4789, 0.0631], ["Se", 0.4868, 0.1439, 0.9979], ["Se", 0.4887, 0.1451, 0.1331], ["W", 0.988, 0.8128, 0.0632], ["Se", 0.6539, 0.4785, 0.995], ["Se", 0.6563, 0.4803, 0.1327], ["W", 0.9905, 0.3122, 0.0628], ["Se", 0.6549, 0.9786, 0.9947], ["Se", 0.6558, 0.9783, 0.1326], ["O", 0.9539, 0.8305, 0.5331], ["Tb", 0.7597, 0.6167, 0.7337], ["O", 0.3071, 0.5046, 0.3551], ["Tb", 0.3776, 0.7271, 0.4003], ["O", 0.564, 0.518, 0.4211], ["Hf", 0.6307, 0.9693, 0.5657], ["O", 0.0258, 0.8177, 0.8595], ["O", 0.7942, 0.4212, 0.2453], ["O", 0.0232, 0.0253, 0.4613], ["O", 0.7645, 0.5649, 0.6432], ["Hf", 0.826, 0.3977, 0.3973], ["O", 0.4381, 0.2081, 0.4728], ["O", 0.6288, 0.0732, 0.4919], ["O", 0.7249, 0.5161, 0.8352], ["O", 0.6089, 0.8308, 0.4013], ["O", 0.6442, 0.1532, 0.7798], ["Tb", 0.2249, 0.0113, 0.8367], ["Tb", 0.9393, 0.6719, 0.5908], ["Tb", 0.0772, 0.0044, 0.7044], ["O", 0.7362, 0.9538, 0.6306], ["O", 0.8518, 0.3162, 0.6895], ["O", 0.9559, 0.5104, 0.5463], ["O", 0.8497, 0.09, 0.7217], ["Hf", 0.8839, 0.1687, 0.6402], ["O", 0.0587, 0.3369, 0.7723], ["O", 0.6435, 0.3416, 0.5613], ["Hf", 0.7265, 0.8821, 0.7055], ["Tb", 0.9484, 0.5914, 0.8447], ["Hf", 0.2984, 0.468, 0.4947], ["Tb", 0.2125, 0.2758, 0.8041], ["Tb", 0.5899, 0.3005, 0.2988], ["Hf", 0.9477, 0.5766, 0.2888], ["O", 0.1257, 0.6532, 0.251], ["O", 0.4031, 0.216, 0.7903], ["Tb", 0.0872, 0.3612, 0.3836], ["O", 0.7372, 0.8982, 0.5143], ["Hf", 0.2818, 0.9479, 0.6107], ["O", 0.9983, 0.4805, 0.3477], ["O", 0.1552, 0.5864, 0.6783], ["O", 0.3111, 0.8028, 0.4717], ["O", 0.8718, 0.8417, 0.7183], ["O", 0.2533, 0.1995, 0.8821], ["O", 0.4466, 0.6415, 0.4715], ["O", 0.0028, 0.0619, 0.623], ["O", 0.2044, 0.9799, 0.4183], ["Hf", 0.1861, 0.4378, 0.706], ["Tb", 0.6714, 0.3208, 0.6489], ["Hf", 0.4148, 0.4123, 0.3678], ["Hf", 0.9543, 0.0244, 0.5415], ["O", 0.4047, 0.4074, 0.5406], ["O", 0.1865, 0.7453, 0.5739], ["O", 0.0772, 0.3179, 0.6431], ["O", 0.456, 0.089, 0.2854], ["O", 0.8203, 0.761, 0.4202], ["O", 0.1305, 0.6291, 0.8826], ["Hf", 0.8528, 0.2528, 0.7634], ["O", 0.7704, 0.493, 0.3425], ["O", 0.4754, 0.0011, 0.4033], ["O", 0.9143, 0.7263, 0.2964], ["Hf", 0.0051, 0.8357, 0.4529], ["O", 0.6181, 0.3823, 0.7335], ["O", 0.7137, 0.1661, 0.6058], ["Tb", 0.2421, 0.2762, 0.6127], ["Hf", 0.2327, 0.1429, 0.4706], ["Hf", 0.4144, 0.0062, 0.4869], ["O", 0.2291, 0.9386, 0.7473], ["O", 0.5296, 0.2565, 0.8845], ["O", 0.4712, 0.3675, 0.6449], ["Hf", 0.3103, 0.6761, 0.6152], ["Hf", 0.3088, 0.7503, 0.8555], ["Tb", 0.4536, 0.9735, 0.7495], ["O", 0.0877, 0.8219, 0.6532], ["O", 0.2825, 0.7284, 0.7741], ["O", 0.095, 0.0668, 0.7909], ["O", 0.4508, 0.9755, 0.567], ["Hf", 0.6222, 0.3086, 0.8113], ["O", 0.881, 0.1492, 0.5512], ["O", 0.3387, 0.5211, 0.6451], ["O", 0.2517, 0.3166, 0.4324], ["O", 0.1768, 0.5222, 0.4461], ["O", 0.6938, 0.2322, 0.3601], ["O", 0.2233, 0.5375, 0.5511], ["O", 0.5007, 0.7654, 0.5875], ["O", 0.6063, 0.679, 0.694], ["Hf", 0.4064, 0.2378, 0.7073], ["O", 0.3381, 0.4878, 0.7643], ["O", 0.5442, 0.48, 0.305], ["O", 0.4393, 0.6878, 0.8571], ["O", 0.0214, 0.6718, 0.45], ["O", 0.8915, 0.2876, 0.4396], ["Tb", 0.7071, 0.0669, 0.4066], ["Hf", 0.5775, 0.4052, 0.5009], ["O", 0.3383, 0.8428, 0.6656], ["O", 0.488, 0.1272, 0.6826], ["Tb", 0.7298, 0.6536, 0.3412], ["O", 0.6595, 0.606, 0.5278], ["O", 0.9188, 0.1426, 0.3613], ["Hf", 0.6532, 0.7301, 0.4672], ["O", 0.657, 0.6717, 0.7995], ["O", 0.2525, 0.007, 0.5297], ["Hf", 0.494, 0.6697, 0.782], ["O", 0.1496, 0.1981, 0.5327], ["O", 0.2289, 0.2563, 0.71], ["O", 0.5694, 0.8629, 0.7514], ["O", 0.2797, 0.8124, 0.3387], ["O", 0.9705, 0.6451, 0.7567], ["O", 0.3763, 0.9444, 0.8434], ["O", 0.2623, 0.0993, 0.6442], ["O", 0.8323, 0.3718, 0.8199], ["Tb", 0.8026, 0.2968, 0.525], ["Hf", 0.1488, 0.7429, 0.7192], ["Tb", 0.5556, 0.5752, 0.6147], ["O", 0.3931, 0.2261, 0.3556], ["Hf", 0.3533, 0.0199, 0.3523], ["O", 0.7353, 0.4097, 0.4632], ["Hf", 0.1316, 0.6297, 0.5022], ["H", 0.1746, 0.7028, 0.2188], ["H", 0.8109, 0.389, 0.2107], ["H", 0.2345, 0.7617, 0.3052], ["H", 0.9351, 0.0777, 0.3428], ["H", 0.9638, 0.8456, 0.846], ["H", 0.3476, 0.2419, 0.8931], ["H", 0.6819, 0.5746, 0.834], ["H", 0.5788, 0.2546, 0.9162]]}, "structure_after_r2scan": {"lattice_angstrom": [[11.424, 0.0, 0.0], [-5.712, 9.894, 0.0], [0.0, 0.0, 24.248]], "sites_fractional": [["W", 0.1613, 0.6349, 0.0603], ["Se", 0.8291, 0.3027, 0.9921], ["Se", 0.8302, 0.3015, 0.1284], ["W", 0.3295, 0.9701, 0.0612], ["Se", 0.9944, 0.636, 0.9919], ["Se", 0.9952, 0.6371, 0.1291], ["W", 0.1638, 0.137, 0.061], ["Se", 0.8288, 0.8033, 0.9917], ["Se", 0.8305, 0.8048, 0.13], ["W", 0.3301, 0.4712, 0.062], ["Se", 0.9977, 0.1368, 0.9915], ["Se", 0.997, 0.1369, 0.1295], ["W", 0.4971, 0.8028, 0.0611], ["Se", 0.1646, 0.47, 0.9915], ["Se", 0.1619, 0.47, 0.1302], ["W", 0.4967, 0.3024, 0.0618], ["Se", 0.1638, 0.9707, 0.9917], ["Se", 0.1626, 0.9697, 0.1299], ["W", 0.6628, 0.638, 0.0617], ["Se", 0.332, 0.306, 0.9936], ["Se", 0.3297, 0.303, 0.1307], ["W", 0.8298, 0.9705, 0.0606], ["Se", 0.4963, 0.636, 0.9923], ["Se", 0.4968, 0.6377, 0.1309], ["W", 0.6613, 0.1347, 0.0609], ["Se", 0.3296, 0.8025, 0.9922], ["Se", 0.3287, 0.8021, 0.1293], ["W", 0.8293, 0.4701, 0.0611], ["Se", 0.4953, 0.135, 0.9925], ["Se", 0.4962, 0.1355, 0.1307], ["W", 0.9959, 0.8038, 0.0605], ["Se", 0.6635, 0.4716, 0.9934], ["Se", 0.6629, 0.4705, 0.1302], ["W", 0.9982, 0.3036, 0.0604], ["Se", 0.6625, 0.9694, 0.9916], ["Se", 0.6632, 0.9695, 0.1299], ["O", 0.954, 0.8389, 0.5333], ["Tb", 0.7539, 0.617, 0.7358], ["O", 0.3085, 0.5095, 0.3559], ["Tb", 0.375, 0.7268, 0.4009], ["O", 0.5671, 0.5228, 0.4207], ["Hf", 0.629, 0.9732, 0.5658], ["O", 0.0097, 0.8087, 0.8611], ["O", 0.7978, 0.4247, 0.2449], ["O", 0.0268, 0.0326, 0.4614], ["O", 0.7562, 0.5675, 0.644], ["Hf", 0.8254, 0.3992, 0.3976], ["O", 0.4413, 0.2148, 0.4725], ["O", 0.6271, 0.078, 0.4922], ["O", 0.7217, 0.5136, 0.8343], ["O", 0.6067, 0.8304, 0.4015], ["O", 0.6409, 0.1486, 0.7794], ["Tb", 0.2094, 0.0032, 0.8379], ["Tb", 0.9341, 0.6764, 0.5908], ["Tb", 0.0683, 0.0047, 0.7056], ["O", 0.7334, 0.9569, 0.631], ["O", 0.8453, 0.315, 0.6901], ["O", 0.957, 0.5156, 0.5482], ["O", 0.8502, 0.0899, 0.7218], ["Hf", 0.8821, 0.1711, 0.6403], ["O", 0.0524, 0.342, 0.7726], ["O", 0.6429, 0.3477, 0.5611], ["Hf", 0.7183, 0.8837, 0.7057], ["Tb", 0.9453, 0.5849, 0.8436], ["Hf", 0.2951, 0.4681, 0.4965], ["Tb", 0.196, 0.2787, 0.807], ["Tb", 0.5902, 0.3041, 0.2987], ["Hf", 0.9493, 0.5798, 0.29], ["O", 0.1237, 0.6539, 0.2507], ["O", 0.4081, 0.1813, 0.7881], ["Tb", 0.0874, 0.363, 0.3843], ["O", 0.7373, 0.9053, 0.5135], ["Hf", 0.2884, 0.9576, 0.6142], ["O", 0.9993, 0.4841, 0.3491], ["O", 0.1509, 0.5872, 0.6783], ["O", 0.3127, 0.806, 0.4733], ["O", 0.8621, 0.8399, 0.7173], ["O", 0.2607, 0.2028, 0.879], ["O", 0.4458, 0.64, 0.4728], ["O", 0.0005, 0.0663, 0.6225], ["O", 0.2112, 0.986, 0.4217], ["Hf", 0.1852, 0.4434, 0.7073], ["Tb", 0.6634, 0.3201, 0.6489], ["Hf", 0.4161, 0.4165, 0.3682], ["Hf", 0.9553, 0.0322, 0.5408], ["O", 0.4066, 0.4119, 0.5417], ["O", 0.1914, 0.7527, 0.5753], ["O", 0.0752, 0.319, 0.6459], ["O", 0.456, 0.0903, 0.2861], ["O", 0.8199, 0.7648, 0.4217], ["O", 0.1264, 0.6227, 0.8848], ["Hf", 0.8462, 0.2489, 0.763], ["O", 0.7714, 0.4964, 0.3429], ["O", 0.4752, 0.0026, 0.4038], ["O", 0.919, 0.731, 0.2989], ["Hf", 0.0052, 0.842, 0.4537], ["O", 0.6082, 0.378, 0.7354], ["O", 0.7105, 0.1686, 0.6059], ["Tb", 0.2403, 0.2796, 0.6143], ["Hf", 0.2361, 0.1488, 0.4727], ["Hf", 0.413, 0.0098, 0.4875], ["O", 0.213, 0.9331, 0.7491], ["O", 0.5272, 0.2768, 0.886], ["O", 0.468, 0.3661, 0.6462], ["Hf", 0.3099, 0.6802, 0.6169], ["Hf", 0.3024, 0.7462, 0.8559], ["Tb", 0.4417, 0.9762, 0.7531], ["O", 0.0851, 0.8245, 0.653], ["O", 0.2722, 0.7277, 0.7752], ["O", 0.0843, 0.0683, 0.7927], ["O", 0.4505, 0.9798, 0.5675], ["Hf", 0.6173, 0.3034, 0.8115], ["O", 0.8804, 0.1553, 0.5518], ["O", 0.3371, 0.5232, 0.6471], ["O", 0.2556, 0.3218, 0.4329], ["O", 0.1754, 0.5246, 0.4479], ["O", 0.6916, 0.2343, 0.3607], ["O", 0.2242, 0.5416, 0.5529], ["O", 0.4997, 0.7697, 0.5882], ["O", 0.5968, 0.6781, 0.6978], ["Hf", 0.3993, 0.2343, 0.7087], ["O", 0.332, 0.4903, 0.7676], ["O", 0.545, 0.4836, 0.3054], ["O", 0.4398, 0.6941, 0.8582], ["O", 0.0239, 0.6801, 0.4538], ["O", 0.8905, 0.2893, 0.4401], ["Tb", 0.7062, 0.0686, 0.4073], ["Hf", 0.5788, 0.4114, 0.5002], ["O", 0.335, 0.8436, 0.6685], ["O", 0.4737, 0.1194, 0.6776], ["Tb", 0.73, 0.6593, 0.3419], ["O", 0.6622, 0.6118, 0.5284], ["O", 0.9168, 0.1462, 0.3599], ["Hf", 0.6524, 0.7343, 0.468], ["O", 0.6533, 0.6724, 0.8035], ["O", 0.2573, 0.0199, 0.533], ["Hf", 0.4931, 0.6722, 0.7829], ["O", 0.1494, 0.2098, 0.5322], ["O", 0.2291, 0.2597, 0.7145], ["O", 0.5637, 0.8652, 0.7531], ["O", 0.2739, 0.8151, 0.3399], ["O", 0.9632, 0.6401, 0.7558], ["O", 0.3644, 0.939, 0.8475], ["O", 0.2541, 0.1017, 0.6467], ["O", 0.8261, 0.3655, 0.8209], ["Tb", 0.8028, 0.3023, 0.5256], ["Hf", 0.1413, 0.7422, 0.7184], ["Tb", 0.5551, 0.5753, 0.616], ["O", 0.3939, 0.2301, 0.3556], ["Hf", 0.354, 0.0231, 0.353], ["O", 0.7377, 0.4167, 0.4632], ["Hf", 0.1344, 0.6355, 0.5047], ["H", 0.185, 0.6986, 0.2208], ["H", 0.8174, 0.3908, 0.2116], ["H", 0.2318, 0.7656, 0.306], ["H", 0.9311, 0.0853, 0.3373], ["H", 0.9419, 0.8327, 0.852], ["H", 0.3573, 0.243, 0.8877], ["H", 0.6788, 0.5725, 0.8352], ["H", 0.5794, 0.3449, 0.9132]]}, "definitions": "The barrier for holes is the channel's valence edge less the insulator's, and that for electrons is the insulator's conduction edge less the channel's. By our own rule, the glass's valence edge passes over one filled level for every 20 anions, which in oxides usually puts it 0.2 to 0.7 eV under the highest, and with nitrogen can put it further. Its conduction edge passes over up to as many empty levels that are spread over fewer than ten atoms.", "run_times": ["r²SCAN and HSE06 on the channel in our DFT code, 2 runs (3 to 12 atoms): 24 to 45 s each on 16 vCPUs (AMD EPYC, Intel Xeon).", "melt, quench and vibrations of the glass with PET-MAD, 6 runs (98 atoms): 1,477 to 5,778 s each on 4 vCPUs (AMD EPYC).", "r²SCAN relaxation of the glass in our DFT code, 6 runs (98 atoms): 142 to 826 s each on 16 vCPUs (AMD EPYC, Intel Xeon).", "levels of the glass in our DFT code, once with HSE06 and twice with dielectric-dependent PBE0, 6 runs (98 atoms): 425 to 675 s each on 16 vCPUs (AMD EPYC).", "melt and quench of the film with PET-MAD, 16 runs (124 atoms): 1,790 to 3,581 s each on 4 vCPUs (AMD EPYC).", "relaxation of the sheet on the film with PET-MAD and D3, 16 runs (160 atoms): 363 to 1,003 s each on 4 vCPUs (AMD EPYC).", "r²SCAN+rVV10 relaxation of the stack in our DFT code, 16 runs (160 atoms): 100 to 178 s each on 16 vCPUs (AMD EPYC, Intel Xeon)."]}